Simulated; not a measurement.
{"series": "Core levels of the products of the adsorption of H2S and the thiols, RSH, on bare Si(100), with buckled dimers (p(2×2))", "what_changes": "the group R", "about": "These values are gathered from the members' own records, and the series may have further members that aren't given here. A pair of members is compared in the methods that have both. The methods disagree on it if two put it in opposite orders, each by more than any stated margin, and it's otherwise too close to tell if one is within that margin. Signs are counted likewise. A percentage is null where the mean size is within the margin. Agreement between methods doesn't show that they're right.", "quantities": [{"quantity": "S 2p3/2 binding energy from the clean face's vacuum level, in eV", "methods_and_checks": ["Plane-wave PAW DFT in VASP 6.6.1, as the difference of total energies with and without a core hole, corrected on a surface for the hole's periodic images. Each functional takes the same structure, which r²SCAN+rVV10 in our DFT code relaxed, mostly from a learned potential's proposal. Each element's binding energies are tied to one measured line, so the functionals' agreement on their size shows little, and it's their changes between members that test them. The runs have a frozen core, and on our test molecules r²SCAN's 2p shifts of Al, Si, P and S were on average 6 to 7% larger than all-electron PySCF's, by up to 0.6 eV, and some metals' were off by as large a share or more. A small shift whose initial- and final-state parts nearly cancel can be off by a larger one. A member with unlike atoms of an element gives the sort that its note names. Unless the quantity names an element, that atom can be of another element from one member to the next, as the one that binds comes first. Outside metals each face has its own zero, its vacuum level, so a change of binding energy between faces includes that of their potentials, and spectra wouldn't show it as it stands. Members can differ in their site and coverage, and their own records have the known errors."], "members": [{"member": "H2S", "note": "2p3/2 of S in SH, bonded to H, and to Si of the surface; its own record has a doubt; its sort is unchecked against measurements", "r²SCAN": 167.16, "HSE06": 167.12, "PBEsol": 167.14}, {"member": "MeSH", "note": "2p3/2 of S in CH3S, bonded to C, and to Si of the surface; its sort is unchecked against measurements", "r²SCAN": 167.28, "HSE06": 167.27, "PBEsol": 167.27}, {"member": "EtSH", "note": "2p3/2 of S in C2H5S, bonded to C, and to Si of the surface; its sort is unchecked against measurements", "r²SCAN": 167.19, "HSE06": 167.17, "PBEsol": 167.19}], "agreement": {"margin": 0.1, "all methods": {"on_each_member's_sign": {"agree": 3, "disagree": 0}, "on_each_pair's_order": {"agree": 1, "disagree": 0, "too_close_to_tell": 2}}, "HSE06 against r²SCAN": {"on_each_member's_sign": {"agree": 3, "disagree": 0}, "on_each_pair's_order": {"agree": 1, "disagree": 0, "too_close_to_tell": 2}, "mean_difference": -0.0233, "mean_absolute_difference_as_percent_of_the_mean_size": 0.0, "mean_absolute_difference_in_changes_between_members_as_percent_of_their_mean_size": null}, "PBEsol against r²SCAN": {"on_each_member's_sign": {"agree": 3, "disagree": 0}, "on_each_pair's_order": {"agree": 1, "disagree": 0, "too_close_to_tell": 2}, "mean_difference": -0.01, "mean_absolute_difference_as_percent_of_the_mean_size": 0.0, "mean_absolute_difference_in_changes_between_members_as_percent_of_their_mean_size": null}}}, {"quantity": "shift of the named atom's line from the free molecule's, in eV", "methods_and_checks": ["Plane-wave PAW DFT in VASP 6.6.1, as the difference of total energies with and without a core hole, corrected on a surface for the hole's periodic images. Each functional takes the same structure, which r²SCAN+rVV10 in our DFT code relaxed, mostly from a learned potential's proposal. Each element's binding energies are tied to one measured line, so the functionals' agreement on their size shows little, and it's their changes between members that test them. The runs have a frozen core, and on our test molecules r²SCAN's 2p shifts of Al, Si, P and S were on average 6 to 7% larger than all-electron PySCF's, by up to 0.6 eV, and some metals' were off by as large a share or more. A small shift whose initial- and final-state parts nearly cancel can be off by a larger one. A member with unlike atoms of an element gives the sort that its note names. Unless the quantity names an element, that atom can be of another element from one member to the next, as the one that binds comes first. Outside metals each face has its own zero, its vacuum level, so a change of binding energy between faces includes that of their potentials, and spectra wouldn't show it as it stands. Members can differ in their site and coverage, and their own records have the known errors."], "members": [{"member": "H2S", "note": "2p3/2 of S in SH, bonded to H, and to Si of the surface; counted from free H2S's S bonded to 2 H; its own record has a doubt; its sort is unchecked against measurements", "r²SCAN": -3.04, "HSE06": -3.08, "PBEsol": -3.06}, {"member": "MeSH", "note": "2p3/2 of S in CH3S, bonded to C, and to Si of the surface; counted from free MeSH's S bonded to H and C; its sort is unchecked against measurements", "r²SCAN": -2.18, "HSE06": -2.2, "PBEsol": -2.24}, {"member": "EtSH", "note": "2p3/2 of S in C2H5S, bonded to C, and to Si of the surface; counted from free EtSH's S bonded to H and C; its sort is unchecked against measurements", "r²SCAN": -1.98, "HSE06": -2.02, "PBEsol": -2.03}], "agreement": {"margin": 0.1, "all methods": {"on_each_member's_sign": {"agree": 3, "disagree": 0}, "on_each_pair's_order": {"agree": 3, "disagree": 0}}, "HSE06 against r²SCAN": {"on_each_member's_sign": {"agree": 3, "disagree": 0}, "on_each_pair's_order": {"agree": 3, "disagree": 0}, "mean_difference": -0.0333, "mean_absolute_difference_as_percent_of_the_mean_size": 1.4, "mean_absolute_difference_in_changes_between_members_as_percent_of_their_mean_size": 1.9}, "PBEsol against r²SCAN": {"on_each_member's_sign": {"agree": 3, "disagree": 0}, "on_each_pair's_order": {"agree": 3, "disagree": 0}, "mean_difference": -0.0433, "mean_absolute_difference_as_percent_of_the_mean_size": 1.8, "mean_absolute_difference_in_changes_between_members_as_percent_of_their_mean_size": 3.8}}}, {"quantity": "shift from the substrate's own line, of a surface atom that the species has changed, in eV", "methods_and_checks": ["Plane-wave PAW DFT in VASP 6.6.1, as the difference of total energies with and without a core hole, corrected on a surface for the hole's periodic images. Each functional takes the same structure, which r²SCAN+rVV10 in our DFT code relaxed, mostly from a learned potential's proposal. Each element's binding energies are tied to one measured line, so the functionals' agreement on their size shows little, and it's their changes between members that test them. The runs have a frozen core, and on our test molecules r²SCAN's 2p shifts of Al, Si, P and S were on average 6 to 7% larger than all-electron PySCF's, by up to 0.6 eV, and some metals' were off by as large a share or more. A small shift whose initial- and final-state parts nearly cancel can be off by a larger one. A member with unlike atoms of an element gives the sort that its note names. Unless the quantity names an element, that atom can be of another element from one member to the next, as the one that binds comes first. Outside metals each face has its own zero, its vacuum level, so a change of binding energy between faces includes that of their potentials, and spectra wouldn't show it as it stands. Members can differ in their site and coverage, and their own records have the known errors."], "members": [{"member": "H2S", "note": "2p3/2 of surface Si bonded to 3 Si, and to S of the species; its own record has a doubt; its sort is unchecked against measurements", "r²SCAN": 0.31, "HSE06": 0.3, "PBEsol": 0.3}, {"member": "MeSH", "note": "2p3/2 of surface Si bonded to 3 Si, and to S of the species; its sort is unchecked against measurements", "r²SCAN": 0.63, "HSE06": 0.65, "PBEsol": 0.57}, {"member": "EtSH", "note": "2p3/2 of surface Si bonded to 3 Si, and to S of the species; its sort is unchecked against measurements", "r²SCAN": 0.62, "HSE06": 0.64, "PBEsol": 0.56}], "agreement": {"margin": 0.1, "all methods": {"on_each_member's_sign": {"agree": 3, "disagree": 0}, "on_each_pair's_order": {"agree": 2, "disagree": 0, "too_close_to_tell": 1}}, "HSE06 against r²SCAN": {"on_each_member's_sign": {"agree": 3, "disagree": 0}, "on_each_pair's_order": {"agree": 2, "disagree": 0, "too_close_to_tell": 1}, "mean_difference": 0.01, "mean_absolute_difference_as_percent_of_the_mean_size": 3.2, "mean_absolute_difference_in_changes_between_members_as_percent_of_their_mean_size": 9.4}, "PBEsol against r²SCAN": {"on_each_member's_sign": {"agree": 3, "disagree": 0}, "on_each_pair's_order": {"agree": 2, "disagree": 0, "too_close_to_tell": 1}, "mean_difference": -0.0433, "mean_absolute_difference_as_percent_of_the_mean_size": 8.3, "mean_absolute_difference_in_changes_between_members_as_percent_of_their_mean_size": 15.6}}}, {"quantity": "C 1s binding energy from the clean face's vacuum level, in eV", "methods_and_checks": ["Plane-wave PAW DFT in VASP 6.6.1, as the difference of total energies with and without a core hole, corrected on a surface for the hole's periodic images. Each functional takes the same structure, which r²SCAN+rVV10 in our DFT code relaxed, mostly from a learned potential's proposal. Each element's binding energies are tied to one measured line, so the functionals' agreement on their size shows little, and it's their changes between members that test them. The runs have a frozen core, and on our test molecules r²SCAN's 2p shifts of Al, Si, P and S were on average 6 to 7% larger than all-electron PySCF's, by up to 0.6 eV, and some metals' were off by as large a share or more. A small shift whose initial- and final-state parts nearly cancel can be off by a larger one. A member with unlike atoms of an element gives the sort that its note names. Unless the quantity names an element, that atom can be of another element from one member to the next, as the one that binds comes first. Outside metals each face has its own zero, its vacuum level, so a change of binding energy between faces includes that of their potentials, and spectra wouldn't show it as it stands. Members can differ in their site and coverage, and their own records have the known errors."], "members": [{"member": "MeSH", "note": "1s of C in CH3S, bonded to 3 H and S; its sort is unchecked against measurements", "r²SCAN": 290.1, "HSE06": 290.1, "PBEsol": 289.98}, {"member": "EtSH", "note": "1s of C in C2H5S, bonded to 2 H, C and S; its sort is unchecked against measurements", "r²SCAN": 290.19, "HSE06": 290.19, "PBEsol": 290.13}], "agreement": {"margin": 0.1, "all methods": {"on_each_member's_sign": {"agree": 2, "disagree": 0}, "on_each_pair's_order": {"agree": 0, "disagree": 0, "too_close_to_tell": 1}}, "HSE06 against r²SCAN": {"on_each_member's_sign": {"agree": 2, "disagree": 0}, "on_each_pair's_order": {"agree": 0, "disagree": 0, "too_close_to_tell": 1}, "mean_difference": 0.0, "mean_absolute_difference_as_percent_of_the_mean_size": 0.0, "mean_absolute_difference_in_changes_between_members_as_percent_of_their_mean_size": null}, "PBEsol against r²SCAN": {"on_each_member's_sign": {"agree": 2, "disagree": 0}, "on_each_pair's_order": {"agree": 0, "disagree": 0, "too_close_to_tell": 1}, "mean_difference": -0.09, "mean_absolute_difference_as_percent_of_the_mean_size": 0.0, "mean_absolute_difference_in_changes_between_members_as_percent_of_their_mean_size": null}}}]}